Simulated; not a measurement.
{"formula": "Ti3Sn2V(PO4)6", "space_group": "R3", "property": "refractive index and optical absorption", "method": {"name": "r²SCAN+U by independent particles, moved to HSE06's gap, without excitons, local fields, phonons or spin–orbit coupling", "program": "dft", "known_error": "We have no test on magnets, and in our tests on 54 other crystals with direct gaps over 1.2 eV, it missed the refractive index measured below the gap by 3% on average."}, "notes": ["HSE06 can hold up moments and open a false gap in a compound that is really a metal, as many with one d electron or a mixed valence are.", "The onsets share the error of HSE06's gap. In our tests on seven magnetic oxides of Ti or V, HSE06's gap was 0.9 to 2.2 eV wider than the measured one.", "Coordinates of k are in the reciprocal axes of the conventional cell.", "The remaining notes are on the crystal's structure and ground state.", "In our tests on oxides, the gap in r²SCAN with a U missed measured ones by 0.5 eV on average, and was about as often too wide as too narrow.", "r²SCAN+U can choose the wrong magnetic order, or give one to a crystal that really has none."], "caution": "Some of these results are doubtful; see the notes after them.", "values": {"refractive_index_at_long_wavelengths": 1.88, "electronic_permittivity": 3.55, "refractive_index_at_589_nm": 1.82, "refractive_index_at_589_nm_by_polarisation": {"across c": 1.89, "along c": 1.67}, "birefringence_at_long_wavelengths": 0.161, "birefringence_at_589_nm": 0.218, "abbe_number": null, "onset_of_direct_absorption_at_1_per_μm_eV": 1.65, "onset_above_band_gap_eV": 0.02, "onset_of_direct_absorption_at_10_per_μm_eV": 1.65, "direct_absorption_at_589_nm_per_μm": 0, "efficiency_of_an_ideal_solar_cell_0.5_μm_thick_by_direct_absorption_percent": 9.0}, "structure": {"cell": {"a": 8.417, "c": 23.349}, "sites": [["Ti", "3a", 0, 0, 0], ["Ti", "3a", 0, 0, 0.2072], ["Ti", "3a", 0, 0, 0.5067], ["Sn", "3a", 0, 0, 0.3719], ["Sn", "3a", 0, 0, 0.8292], ["V", "3a", 0, 0, 0.6951], ["P", "9b", -0.0008, 0.7163, 0.1024], ["P", "9b", 0.0455, 0.3781, 0.2693], ["O", "9b", -0.0067, 0.1797, 0.2554], ["O", "9b", 0.0472, 0.8386, 0.0502], ["O", "9b", 0.0592, 0.8559, 0.7602], ["O", "9b", 0.0452, 0.2197, 0.5478], ["O", "9b", 0.1487, 0.6784, 0.8246], ["O", "9b", 0.1864, 0.4444, 0.3178], ["O", "9b", 0.1748, 0.4617, 0.6212], ["O", "9b", 0.1504, 0.6629, 0.1082]], "relaxed_in": "r²SCAN+U (U = 1.4 eV on Ti and 1 eV on V)", "starting_structure": "a calculated one from the Materials Project"}, "ground_state": {"method": "r²SCAN+U", "program": "dft", "energy_above_hull_meV_per_atom": 6, "magnetic_order": "ferromagnetic", "kind_of_order_is_decided_in_this_method": false}, "notes_on_the_results": {"notes": ["Every transition is moved up by 1.15 eV, which makes the least direct gap 1.65 eV, as in HSE06. That is also its band gap, to within 0.02 eV.", "The transition across r²SCAN+U's least direct gap, at the zone-boundary point k = (0, 0, 1.5), is weak: its Kane energy 2|p|²/m is 0.04 eV, as a mean over polarisations (0.00 across c and 0.12 along c). No transition at that point up to 3.0 eV higher has a mean Kane energy of 1 eV. But absorption is strong just above that gap, so the transition across the least direct gap doesn't describe the edge.", "The polarisations' onsets lie close together: their spread, from where one reaches 1 per μm to where all do, is 0.01 eV.", "Up to 9 eV, the mean ε₂, smoothed by 0.1 eV, has 5 peaks, of which the lowest in energy and the most prominent are 0.13 at 2.3 eV, 3.0 at 5.6 eV, 3.3 at 6.6 eV and 3.9 at 8.9 eV.", "The mean index rises by 0.1439 from 656 to 486 nm, for an Abbe number of 5.7, which doesn't count, since the crystal absorbs at or near those wavelengths.", "Sunlight (AM1.5G) offers 24.6 mA/cm² above the band gap of 1.63 eV, of which a film 500 nm thick on a mirror, with no reflection at its front, absorbs 7.5. With only the radiative loss of a perfect absorber with that gap, a film's efficiency would be 9.0%. That is as uncertain as the absorption near the edge.", "The shift exceeds the gap that it corrects, so the strength of the absorption near the edge is uncertain. Where that absorption is strong, the index is uncertain too, even at long wavelengths. In a magnet one shift for all transitions is crude, and those within an ion's own shell, which colour many such crystals, are missing.", "The remaining notes are on the crystal's structure and ground state.", "The magnetic order is undecided, since the lowest states are too close to rank with confidence.", "The magnetic order is in doubt, since the runs that ranked the orders may have filled the orbitals differently."]}, "run_times": {"this_property": ["HSE06 single point with band energies (36 atoms, 16 k-points, bands at 2 k-points, spin-polarised): 2.5 min on 16 vCPUs (AMD EPYC).", "r²SCAN+U single point with independent-particle optics, 2 runs (36 atoms, 98 k-points, spin-polarised): 93 s (1 k-point for the optics, 66 empty bands) and 25 min (124 empty bands, k·p interpolation between the k-points) on 16 vCPUs (AMD EPYC).", "Together these used 7.9 vCPU-hours."]}}